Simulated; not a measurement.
{"formula": "RuIrTe6", "space_group": "P-1", "property": "relaxed structure and formation energy", "method": {"name": "r²SCAN+rVV10", "program": "dft"}, "notes": ["A learned potential took the relaxation's first steps, and DFT finished it. No distortion of lower symmetry was looked for, except any that an order of spins or orbitals brings, so the crystal may be unstable against one.", "The values with spin–orbit coupling rest on a further run, with no atom moved. All the others leave it out.", "The hull is built from a list of measured and predicted phases of these elements, in the same method. Most of those were relaxed by a learned potential and then loosely by DFT, which in a few left the potential's cell as it was.", "In our tests the cohesive energies of 22 transition metals missed by 0.4 eV per atom on average, and a compound carries its elements' errors in proportion.", "The states at the Fermi level are averaged over about 0.1 eV.", "A label such as Te1 counts that element's sites, in the structure's order.", "The formation energy is relative to hcp Ru, fcc Ir and trigonal Te.", "Our list of phases has no other structure of this formula, so none was compared."], "values": {"formation_energy_eV_per_atom": -0.206, "energy_above_hull_meV_per_atom": 91, "cohesive_energy_eV_per_atom": 3.87, "band_gap_eV": 0.0, "states_at_fermi_level_per_eV_per_atom": 0.44, "unenhanced_sommerfeld_coefficient_mJ_per_K2_per_mol_of_atoms": 1.04, "density_g_per_cm3": 8.77, "volume_Å3_per_atom": 25.07, "magnetic_order": "none", "formation_energy_with_spin_orbit_eV_per_atom": -0.2, "band_gap_with_spin_orbit_eV": 0.0, "states_at_fermi_level_with_spin_orbit_per_eV_per_atom": 0.48, "dimensions_of_bonding": 3, "is_polar": false, "nearest_neighbours_Å": {"Ru–Te": 2.62, "Ir–Te": 2.64}, "neighbours": {"Ru": "6 Te (2 at 2.62 and 4 at 2.63 Å) [RuTe₆ octahedron, angles 84 to 96°]", "Ir": "6 Te (2 at 2.64 and 4 at 2.66 Å) [IrTe₆ octahedron, angles 82 to 98°]", "Te1": "1 Ru at 2.63 Å, 1 Ir at 2.64 Å (Ru–Te–Ir 123°) and 1 Te at 2.97 Å", "Te2": "1 Ru at 2.63 Å, 1 Ir at 2.66 Å (Ru–Te–Ir 128°) and 1 Te at 3.13 Å", "Te3": "1 Ru at 2.62 Å, 1 Ir at 2.66 Å (Ru–Te–Ir 120°) and 1 Te at 3.05 Å"}, "lowest_mixture_of_other_formulas": [{"formula": "IrTe3", "space_group": "P2_1/c", "share_of_atoms": 0.5, "formation_energy_eV_per_atom": -0.284, "structure_is_by_analogy": true}, {"formula": "RuTe2", "space_group": "Pnnm", "share_of_atoms": 0.375, "formation_energy_eV_per_atom": -0.413, "structure_is_from": "the Materials Project"}, {"formula": "Te", "share_of_atoms": 0.125}], "energy_above_that_mixture_meV_per_atom": 91}, "structure": {"cell": {"a": 6.457, "b": 6.541, "c": 6.583, "alpha": 119.6, "beta": 118.58, "gamma": 90.79}, "sites": [["Ru", "1a", 0, 0, 0], ["Ir", "1e", 0.5, 0.5, 0], ["Te", "2i", 0.2167, 0.7229, 0.1602], ["Te", "2i", 0.2671, 0.4259, 0.4975], ["Te", "2i", 0.2743, 0.0492, 0.8252]], "relaxed_in": "r²SCAN+rVV10", "before_relaxation": {"source": "a calculated one from the Alexandria database", "space_group": "P-1", "cell": {"a": 6.517, "b": 6.597, "c": 6.637, "alpha": 119.66, "beta": 118.66, "gamma": 90.74}, "sites": [["Ru", "1a", 0, 0, 0], ["Ir", "1e", 0.5, 0.5, 0], ["Te", "2i", 0.2175, 0.7236, 0.1612], ["Te", "2i", 0.2667, 0.4274, 0.4973], ["Te", "2i", 0.2739, 0.0495, 0.8257]]}}, "notes_on_the_results": {"notes": ["Through its 6 Te, Ru shares corners with 6 Ir. Through its 6 Te, Ir shares corners with 6 Ru.", "No lower state came from starting with parallel or opposed spins."], "on_the_method": {"known_error": "On compounds with a large volume per atom in our tests, it missed measured formation enthalpies by 0.06 eV per atom and volumes by 1.7% on average. Its competing phases and elements may have used any of our builds. Put on one zero, their energies agreed within 0.13 meV per atom in nine of ten, but about one magnetic run in fifty ended in another state."}}, "run_times": {"relaxation_and_ground_state": ["The learned potential PET-MAD, first guess at the structure, which DFT may not use (8 atoms): 15 s on 4 vCPUs (AMD EPYC).", "r²SCAN+rVV10 single point (8 atoms, 48 k-points, spin-polarised): 18 s on 4 vCPUs (AMD EPYC).", "r²SCAN+rVV10 single point, 12 runs: from 7 s (8 atoms, 192 k-points, light settings) to 33 s (16 atoms, 96 k-points, spin-polarised, light settings) on 16 vCPUs (AMD EPYC), summing to 3.4 min.", "r²SCAN+rVV10 relaxation (8 atoms, 210 k-points, 10 steps): 29 s on 16 vCPUs (AMD EPYC).", "r²SCAN+rVV10 single point with band energies (8 atoms, 6×6×6 k-mesh, bands at 504 k-points): 19 s on 16 vCPUs (AMD EPYC).", "r²SCAN+rVV10 single point with density of states (8 atoms, 5×5×5 k-mesh, 10×10×10 k-mesh for the density of states): 15 s on 16 vCPUs (AMD EPYC).", "r²SCAN+rVV10+SOC single point with density of states (8 atoms, 5×5×5 k-mesh, 10×10×10 k-mesh for the density of states): 85 s on 16 vCPUs (AMD EPYC).", "Together these used 96 vCPU-minutes."]}}